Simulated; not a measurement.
{"film": "amorphous In–Ga–Zn oxide (In:Ga:Zn = 5:1:6)", "defect": "an oxygen vacancy", "method": "Plane-wave PAW DFT in VASP 6.6.1, with the potentials In_d, Ga_d_GW, Zn, O and H, at 450 eV, in a periodic amorphous cell of about 72 metal atoms, made self-consistent at the one k-point (¼, ¼, ¼). Each run begins with a rough one in PBEsol, which in a charged cell gives a BRMIX warning, as it starts from neutral atoms. Every run is a single point at a structure that r²SCAN relaxed in our DFT code, in a cell that a learned potential had quenched. A defect's structure is a minimum from a search about one site. It needn't be the lowest there, nor its charge the stable one. The cell has one defect for about 100 O, and a uniform background cancels any charge. Its O are matched to the perfect film's by the least movement, which also names any vacant site, and a distance from the defect is from the nearest of that site and its H. r²SCAN and LAK are meta-GGAs, and HSE06 is a screened hybrid. A shift is a core electron's binding energy, as XPS sees it, less its element's mean in the perfect cell. An initial-state shift has no hole, and is that of the depth of r²SCAN's 1s level, for the metals too. A shift with the hole comes from the cost in total energy of taking an electron from one atom's O 1s, In 3d, Ga 2p or Zn 2p shell and out of the cell, while the valence electrons relax, without spin, and the atoms and the other core electrons are held. That cost less the 1s level's depth is set against its mean over eight O, or two atoms of that metal, drawn at random from the perfect cell, and the difference is added to the initial-state shift. A defect's cell is aligned with the perfect one on the levels of the half of the atoms that lie furthest from the defect. The atoms described are any hydroxyl's O, the nearest metal to any H on metal and, where electrons are trapped, the nearby metal or pair of metals whose spheres gain most s electrons in r²SCAN. Beside an H, those must also match the metals that hold the electrons in our DFT code. If that leaves no O or no metal, the most changed one is added, which is that within 4 Å whose 1s level the defect moves most, up or down. In, Ga and Zn count as bonded to O within 2.65, 2.35 and 2.5 Å, and to H within 2.45, 2.2 and 2.25, and H to O within 1.3.", "film's_making": "The film is modelled by 7 cubic, periodic and stoichiometric cells of 162 atoms, with no surface and no hydrogen of their own. A learned potential cooled each from a melt, at 10 K/ps from 1,900 to 700 K, at no pressure. 1 more of this film's cells was dropped for beginning to crystallise. r²SCAN relaxed the cells to zero pressure, though a cube keeps a shear stress of about 1 GPa, and aged them: it put a vacancy (neutral, and +2) or a proton at each O, or a hydride beside each metal atom, relaxed, undid that and relaxed again, and kept any form that was over 0.04 eV lower with no O–O or metal–metal bond. A wider search can still find lower ones. A sputtered or ALD film isn't made so, and its structure may differ.", "known_errors": "An initial-state shift can have the wrong sign beside a defect: in our first 450 or so defects, r²SCAN's hole added 0.4 to 1.0 eV at a hydroxyl, and took 0.3 to 1.0 eV from a metal with trapped electrons, 0.2 ± 0.1 from a hydride's metal and 0.1 ± 0.2 from an O beside a vacancy. Beside a charged defect that was alone, with no free carriers, the shifts would be roughly 0.2 eV higher for each positive charge and lower for each negative one, which can be 100% of them, and that isn't added. The few drawn atoms leave the zero of the shifts with a hole unsure by about 0.04 eV, or 8% of a shift of 0.5 eV. In five defects' cells, a cutoff of 600 eV or four k-points moved r²SCAN's shifts by at most 0.01 eV, or 2% of their mean size. Between gases, such shifts were within about 5% of those of PySCF with all electrons, though each metal had only two or three gases. No larger cell was tried, and no second code has repeated a film.", "lab_check": "Against hydroxyls' measured O 1s shifts in eight crystalline hydroxides and oxyhydroxides, r²SCAN's were 14% (0.16 eV) off on average, mostly too small, which passes our bar of 25%. LAK's and HSE06's were 12% off. In amorphous InGaZnO₄, ZnGa₂O₄ and ZnAl₂O₄, seven separations of O 1s from a metal's line, less the same in that metal's own oxide, were 92% (0.23 eV) off in r²SCAN, which misses that bar, though the sources themselves scatter by 0.1 to 0.3 eV. The shifts of metal–metal bonds in GaSe and InSe had the right sign and were 33% too small, but are too few for a test. No shift at a vacancy or a hydride was checked.", "series": "XPS shifts: oxygen vacancies in amorphous In–Ga–Zn oxide (In:Ga:Zn = 5:1:6)", "cell": {"name": "cell 4, site 115", "atoms_with_no_defect": "In30 Ga6 Zn36 O90", "side_Å": 12.75, "film's_density_g/cm³": 6.14}, "charge": "0", "metals_about_the_vacant_site_in_the_perfect_film": "InGaZn2", "atoms_within_4_Å_of_the_defect_or_described_below,_by_their_numbers_in_this_cell,_xyz_in_Å": "the vacant site: 0.00 0.00 0.00; Ga 32: 1.58 0.54 0.18; In 0: -0.38 -0.34 -1.70; Zn 65: -1.25 1.38 0.41; O 79: 0.57 2.16 0.84; O 123: 2.23 -1.24 0.46; O 141: -2.24 -0.08 1.36; Zn 55: 0.93 -2.62 0.04; O 72: -0.59 -2.52 -1.15; Zn 67: -0.98 -1.03 2.56; O 91: -0.48 -2.58 1.57; O 98: 2.52 1.32 -1.18; O 151: -2.45 -0.44 -1.85; O 157: 0.55 -0.03 3.25; O 148: -2.01 2.48 -1.11; O 111: -0.27 1.51 -3.07; O 101: 2.79 1.01 1.73; Zn 66: -3.39 -0.85 -0.19; O 135: 0.83 -1.25 -3.24; In 12: 1.16 1.90 2.90; Zn 53: 1.66 1.81 -2.91; O 84: -2.03 2.68 1.88", "about_this_form": ["In r²SCAN this form's highest filled level lies 0.3 to 0.7 eV under the conduction edge. "], "atoms": [{"line": "O 1s of atom 79", "is": "the most changed O within 4 Å", "neighbours_(and_how_many_O_each_metal_has)": "Ga at 2.02 Å (4 O), Zn at 2.03 Å (4 O), In at 2.14 Å (5 O), In at 2.15 Å (5 O)", "from_the_defect_Å": 2.39, "in_the_perfect_film": "In at 2.08 Å (5 O), Ga at 2.09 Å (5 O), In at 2.12 Å (5 O), Zn at 2.14 Å (5 O)", "moved_from_there_Å": 0.21, "initial-state_shift_in_r²SCAN_eV": 0.62, "of_which_the_change_from_the_perfect_film_eV": 0.53, "shift_with_the_hole_eV": {"r²SCAN": 0.46, "LAK": 0.44, "HSE06": 0.46}}, {"line": "In 3d of atom 0", "is": "a metal with a share of the trapped electrons", "neighbours": "O at 2.08, 2.16, 2.27 and 2.30 Å; nearest metal Ga at 2.85 Å", "from_the_defect_Å": 1.77, "in_the_perfect_film": "O at 2.04, 2.09, 2.09, 2.18 and 2.20 Å; nearest metal Zn at 3.16 Å", "moved_from_there_Å": 0.34, "s_electrons_gained_in_r²SCAN": 0.11, "initial-state_shift_in_r²SCAN_eV": -0.13, "of_which_the_change_from_the_perfect_film_eV": 0.22, "shift_with_the_hole_eV": {"r²SCAN": -0.73, "LAK": -0.78, "HSE06": -0.81}}, {"line": "Ga 2p of atom 32", "is": "a metal with a share of the trapped electrons", "neighbours": "O at 1.82, 1.91, 2.02 and 2.03 Å; nearest metal In at 2.85 Å", "from_the_defect_Å": 1.67, "in_the_perfect_film": "O at 1.81, 1.85, 1.93, 1.95 and 2.09 Å; nearest metal In at 3.02 Å", "moved_from_there_Å": 0.25, "s_electrons_gained_in_r²SCAN": 0.04, "initial-state_shift_in_r²SCAN_eV": 0.19, "of_which_the_change_from_the_perfect_film_eV": 0.39, "shift_with_the_hole_eV": {"r²SCAN": -0.38, "LAK": -0.44, "HSE06": -0.41}}], "other_atoms_within_4_Å": {"columns": "the atom (and its neighbours), its distance from the defect in Å, its initial-state shift in r²SCAN, and the change in that from the perfect film, in eV", "rows": ["Zn 65 (4 O, was 5 O) 1.90 0.62 0.61", "O 123 (In2GaZn) 2.59 0.29 0.23", "O 141 (Zn4) 2.62 0.35 0.51", "Zn 55 (4 O) 2.78 0.10 -0.04", "O 72 (In2Zn2) 2.83 -0.35 -0.01", "Zn 67 (4 O) 2.92 0.06 0.20", "O 91 (InZn3) 3.05 -0.21 -0.19", "O 98 (InGaZn) 3.07 -0.25 -0.05", "O 151 (In2Zn) 3.10 -0.78 -0.11", "O 157 (In2Zn) 3.30 -0.18 -0.02", "O 148 (InZn3) 3.38 0.04 0.00", "O 111 (InZn3) 3.43 -0.34 -0.18", "O 101 (In3Ga) 3.44 -0.16 -0.24", "Zn 66 (4 O) 3.50 -0.12 0.19", "O 135 (In2Zn) 3.57 -0.17 -0.08", "In 12 (5 O) 3.65 0.04 0.07", "Zn 53 (4 O) 3.80 -0.18 -0.06", "O 84 (GaZn3) 3.85 0.28 0.00"]}, "initial-state_shifts_in_r²SCAN_of_the_cell's_89_O": {"mean_change_from_the_perfect_film_of_the_13_within_4_Å_eV": 0.03, "greatest_eV": {"here": 0.95, "at_the_same_sites_in_the_perfect_film": 1.01}, "number_over_+0.8_eV": {"here": 1, "at_the_same_sites_in_the_perfect_film": 1}}, "mean_seconds_for_one_hole_on_16_vCPUs,_with_the_last_two_starting_from_r²SCAN's_orbitals": {"the start in PBEsol": 179, "r²SCAN": 301, "LAK": 360, "HSE06": 1944}, "run_times": ["r²SCAN ground state, with core levels and field gradients, in VASP, 2 runs (161 to 162 atoms): 504 to 558 s each on 16 vCPUs (AMD EPYC).", "single points with a core hole in r²SCAN, then LAK, then HSE06, in VASP, 3 runs (161 atoms): 2,179 to 3,448 s each on 16 vCPUs (AMD EPYC).", "LAK ground state, with core levels and field gradients, in VASP (161 atoms): 701 s on 16 vCPUs (Intel Xeon).", "HSE06 ground state, with core levels and field gradients, in VASP (161 atoms): 4,500 s on 16 vCPUs (Intel Xeon)."]}